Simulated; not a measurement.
{"formula": "Sc6IrTe2", "space_group": "P-62m", "property": "surface energy and work function", "of": {"face": "(1 1 -2 0)", "terminations": ["Sc, with 2 Sc at 0.36 Å beneath it as cut", "2 Sc, with IrTe2 at 0.93 Å beneath it as cut"]}, "method": {"name": "r²SCAN on a slab", "program": "dft", "known_error": "In our r²SCAN tests on four faces of Fe and Ni, work functions were 0.25 to 1.0 eV too low, and Fe's mean surface energy matched measurement; other magnets' are untested."}, "notes": ["The slab was started in the crystal's magnetic order, and no other was tried at the face.", "The surface stress is rough: in our test on one face of a metal, it went from 0.8 to 1.9 N/m with the mesh and the thickness.", "The cut breaks 19.4 Sc–Sc (3.25 to 3.46 Å), 15.6 Sc–Te (3.01 to 3.07 Å) and 1.9 Sc–Ir (3.00 Å) bonds per nm², for the two new faces together.", "The slab's two sides differ, so its energy and stress are their means, and any pair of numbers is in the order of the terminations.", "The slab is bare and stoichiometric. A learned potential (PET-OMat) chose its cut and starting positions, from which r²SCAN relaxed it, with its middle held. A reconstruction may have been missed, and no other thickness was tried.", "The values leave out spin–orbit coupling."], "caution": "The crystal's structure or ground state is in some doubt; see the notes after the results.", "values": {"mean_surface_energy_J_per_m2": 0.91, "work_function_eV": [3.17, 2.95], "mean_tensile_surface_stress_averaged_over_directions_N_per_m": 0.5, "outer_atoms_move_out_from_slab_middle_A": [{"Sc": 0.21}, {"Sc": -0.03}]}, "structure": {"cell": {"a": 7.748, "c": 3.832}, "sites": [["Sc", "3f", 0.3873, 0, 0], ["Sc", "3g", 0.7597, 0, 0.5], ["Ir", "1a", 0, 0, 0], ["Te", "2d", "1/3", "2/3", 0.5]], "relaxed_in": "r²SCAN", "starting_structure": "a calculated one from the Materials Cloud three-dimensional crystals database, as copied in the data set Massive Atomic Diversity", "slab": {"atoms": 27, "thickness_A": 11.6, "surface_cell": {"a": 3.83, "b": 13.42, "gamma": 90.0}}}, "ground_state": {"method": "r²SCAN", "program": "dft", "energy_above_hull_meV_per_atom": 8, "magnetic_order": "ferromagnetic", "kind_of_order_is_decided_in_this_method": false}, "notes_on_the_results": {"notes": ["Another cut of this face gives 0.92 J/m², as the mean of its two sides.", "The remaining notes are on the crystal's structure and ground state.", "The magnetic order is undecided, since the lowest states are too close to rank with confidence. DFT often gives a metal weak moments that the real one lacks, so this one's may not be real."]}, "run_times": {"this_property": ["The learned potential PET-OMat, first guess at the structure, which DFT may not use (9 atoms): 7 s on 4 vCPUs (Intel Xeon).", "The learned potential PET-OMat, screening and relaxations of candidate slabs, 3 runs (at most 96 atoms): from 35 s (1 face) to 3.9 min (9 faces) on 16 vCPUs (AMD EPYC), summing to 5.7 min.", "r²SCAN relaxation in a fixed cell, 4 runs (spin-polarised, cell with vacuum): from 1.9 min (27 atoms, 25 k-points, 6 steps) to 3.3 min (27 atoms, 30 k-points, 5 steps) on 16 vCPUs (AMD EPYC), summing to 11 min.", "r²SCAN single point, 10 runs (spin-polarised): from 43 s (9 atoms, 833 k-points) to 4.3 min (27 atoms, 75 k-points, cell with vacuum) on 16 vCPUs (AMD EPYC), summing to 23 min.", "Together these used 10 vCPU-hours.", "These runs were for 4 cuts of its faces together."]}}